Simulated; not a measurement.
{"formula": "Hf5Sn4", "space_group": "P6_3/mcm", "property": "Mössbauer parameters", "of": {"nucleus": "119Sn"}, "method": {"name": "r²SCAN", "program": "dft", "known_error": "In our tests its isomer shifts missed 27 measured ones by 0.12 mm/s on average, and its splittings were typically a quarter off, and too large for tin(II)."}, "notes": ["The parameters are for atoms at rest. Velocities are for the γ ray of 23.87 keV. The splitting has the sign of eQVzz, for the excited level's tabulated quadrupole moment Q of −132 mb (Stone, IAEA, INDC(NDS)-0833, 2021). A site's number counts its element's sites in the structure's order.", "The isomer shift is against CaSnO₃ or SnO₂, from the density at the nucleus by a straight line that is fitted to the measured shifts of 27 sites. How well it ranks similar crystals hasn't been tested.", "Spin–orbit coupling is left out, which can move the gradients at and beside Hf and Sn. In our tests it moved some heavy elements' by next to nothing, and Bi's in Bi₂Se₃ by over half."], "caution": "The crystal's structure or ground state is in some doubt; see the notes after the results.", "structure": {"cell": {"a": 8.732, "c": 5.883}, "sites": [["Hf", "4d", "1/3", "2/3", 0], ["Hf", "6g", 0.2815, 0, 0.25], ["Sn", "2b", 0, 0, 0], ["Sn", "6g", 0.6127, 0, 0.25]], "relaxed_in": "r²SCAN", "starting_structure": "a calculated one from the Materials Project"}, "values": {"sites": {"Sn1": {"isomer_shift_mm_per_s": 1.86, "quadrupole_splitting_mm_per_s": -1.55, "Vzz_1e21_V_per_m2": 18.7, "asymmetry": 0, "Vzz_axis": "along c (towards a neighbouring Sn)"}, "Sn2": {"isomer_shift_mm_per_s": 1.63, "quadrupole_splitting_mm_per_s": -0.47, "Vzz_1e21_V_per_m2": 5.12, "asymmetry": 0.8, "Vzz_axis": "along c"}}, "mean_isomer_shift_mm_per_s": 1.69}, "ground_state": {"method": "r²SCAN", "program": "dft", "energy_above_hull_meV_per_atom": 0, "magnetic_order": "none"}, "notes_on_the_results": {"notes": ["By Löwdin's projections, Sn1's valence shell holds 1.26 s and 2.94 p electrons, of which the p orbital along the axis of Vzz holds 0.84 electrons, and the two across it 1.05 each on average; Sn2's valence shell holds 1.28 s and 3.04 p electrons, of which the p orbital along the axis of Vzz holds 0.98 electrons, and the two across it 1.03 each on average. These counts move charge from anions to cations, so they compare only between sites with like neighbours, and to about 0.03 electron. In our tests such counts followed large changes of a gradient, but not always those of about 10%. In a few test crystals an s electron was worth about +3.6 mm/s of shift, and a p electron −0.4.", "The remaining notes are on the crystal's structure and ground state.", "Learned potentials relaxed some other structures of this formula and put them higher, and DFT didn't calculate them, so one may still be lower."]}, "run_times": {"this_property": ["r²SCAN single point with electric field gradients, 2 runs (18 atoms): 18 s (324 k-points) and 27 s (704 k-points) on 16 vCPUs (AMD EPYC).", "r²SCAN single point (18 atoms, 324 k-points): 26 s on 16 vCPUs (AMD EPYC).", "Together these used 19 vCPU-minutes."]}}